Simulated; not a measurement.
{"series": "dissociative adsorption, as the reaction changes (crystal: InAs; face: (001)-β2(2×4); cover of the other sites: none; at the two atoms of one dimer (bare As and bare As))", "what_changes": "the reaction", "about": "These values are gathered from the members' own records, and the series may have further members that aren't given here. A pair of members is compared in the methods that have both. The methods disagree on it if two put it in opposite orders, each by more than any stated margin, and it's otherwise too close to tell if one is within that margin. Signs are counted likewise. A percentage is null where the mean size is within the margin. Agreement between methods doesn't show that they're right.", "quantities": [{"quantity": "the barrier from the lowest earlier minimum on the surface to the saddle, in eV"}, {"quantity": "the largest rise on the whole way from the reactants to the products, any desorption included, in eV"}, {"quantity": "the saddle's energy from the gas, in eV"}, {"quantity": "the adsorption energy, in eV", "methods_and_checks": ["Plane-wave PAW DFT on slabs in the DFT code, with no zero-point terms. A learned potential proposed the structures, r²SCAN+rVV10 converged them, and any other method is a single point on those. This sort of step missed our check against measurements. Against 3 measured activation energies of hydrides' and HCl's sticking on Si(001) and Ge(001), with zero-point terms added and the lowest of our mechanisms for each, r²SCAN+rVV10 was off by 0.33 eV on average (98% of their mean size), and too low in each. On the same structures the error was 0.26 eV (77%) in HSE06-D3(BJ), 0.21 eV (62%) in rev-vdW-DF2, 0.19 eV (57%) in RPBE. An apparent activation energy of sticking is only a rough measure of the saddle's energy from the gas. RPBE has no dispersion term, so can put a state that dispersion binds, as it does a large adsorbed molecule, far too high. The methods' agreement is therefore also counted without it."], "members": [{"member": "Al(CH₃)₃(g) → Al(CH₃)₂* + CH₃*", "note": "Its own record lists a doubt. ", "r²SCAN+rVV10": -1.02, "HSE06-D3(BJ)": -1.16, "rev-vdW-DF2": -0.72, "RPBE": 0.04}, {"member": "AsH₂C(CH₃)₃(g) → AsHC(CH₃)₃* + H*", "note": "Its own record lists a doubt. ", "r²SCAN+rVV10": -1.02, "HSE06-D3(BJ)": -1.28, "rev-vdW-DF2": -0.82, "RPBE": -0.02}, {"member": "AsH₃(g) → AsH₂* + H*", "note": "Its own record lists a doubt. Its barrier is out of a deeper well, in which a bond has already changed. ", "r²SCAN+rVV10": -0.55, "HSE06-D3(BJ)": -0.71, "rev-vdW-DF2": -0.4, "RPBE": 0.0}, {"member": "CBr₄(g) → CBr₃* + Br*", "note": "Its own record lists a doubt.", "r²SCAN+rVV10": -0.88, "HSE06-D3(BJ)": -1.0, "rev-vdW-DF2": -0.74, "RPBE": 0.09}, {"member": "CCl₄(g) → CCl₃* + Cl*", "r²SCAN+rVV10": -0.5, "HSE06-D3(BJ)": -0.61, "rev-vdW-DF2": -0.41, "RPBE": 0.22}, {"member": "Ga(CH₃)₃(g) → Ga(CH₃)₂* + CH₃*", "r²SCAN+rVV10": -0.83, "HSE06-D3(BJ)": -0.92, "rev-vdW-DF2": -0.56, "RPBE": 0.25}, {"member": "Ga(C₂H₅)₃(g) → Ga(C₂H₅)₂* + C₂H₅*", "r²SCAN+rVV10": -1.02, "HSE06-D3(BJ)": -1.2, "rev-vdW-DF2": -0.8, "RPBE": 0.34}, {"member": "GaCl₃(g) → GaCl₂* + Cl*", "note": "Its own record lists a doubt. ", "r²SCAN+rVV10": -1.76, "HSE06-D3(BJ)": -1.93, "rev-vdW-DF2": -1.49, "RPBE": -0.75}, {"member": "HCl(g) → Cl* + H*", "note": "Its own record lists a doubt. ", "r²SCAN+rVV10": -0.35, "HSE06-D3(BJ)": -0.38, "rev-vdW-DF2": -0.27, "RPBE": 0.03}, {"member": "H₂(g) → H* + H*", "note": "Its own record lists a doubt. ", "r²SCAN+rVV10": -0.09, "HSE06-D3(BJ)": -0.13, "rev-vdW-DF2": -0.08, "RPBE": 0.06}, {"member": "H₂O(g) → OH* + H*", "note": "Its own record lists a doubt. ", "r²SCAN+rVV10": -0.83, "HSE06-D3(BJ)": -0.77, "rev-vdW-DF2": -0.62, "RPBE": -0.28}, {"member": "H₂S(g) → SH* + H*", "note": "Its own record lists a doubt. Its barrier is out of a deeper well, in which a bond has already changed. ", "r²SCAN+rVV10": -0.69, "HSE06-D3(BJ)": -0.76, "rev-vdW-DF2": -0.56, "RPBE": -0.15}, {"member": "In(CH₃)₃(g) → In(CH₃)₂* + CH₃*", "note": "Its own record lists a doubt.", "r²SCAN+rVV10": -0.78, "HSE06-D3(BJ)": -0.91, "rev-vdW-DF2": -0.62, "RPBE": 0.14}, {"member": "PH₂C(CH₃)₃(g) → PHC(CH₃)₃* + H*", "note": "Its own record lists a doubt. ", "r²SCAN+rVV10": -1.16, "HSE06-D3(BJ)": -1.37, "rev-vdW-DF2": -0.96, "RPBE": -0.2}, {"member": "PH₃(g) → PH₂* + H*", "note": "Its own record lists a doubt. ", "r²SCAN+rVV10": -0.65, "HSE06-D3(BJ)": -0.77, "rev-vdW-DF2": -0.5, "RPBE": -0.09}, {"member": "Sb(CH₃)₃(g) → Sb(CH₃)₂* + CH₃*", "note": "Its own record lists a doubt. ", "r²SCAN+rVV10": -1.07, "HSE06-D3(BJ)": -1.38, "rev-vdW-DF2": -0.86, "RPBE": -0.1}, {"member": "SiH₄(g) → SiH₃* + H*", "note": "Its own record lists a doubt. ", "r²SCAN+rVV10": -0.33, "HSE06-D3(BJ)": -0.43, "rev-vdW-DF2": -0.26, "RPBE": 0.14}, {"member": "Si₂H₆(g) → SiH₃* + SiH₃*", "note": "Its own record lists a doubt. ", "r²SCAN+rVV10": -0.55, "HSE06-D3(BJ)": -0.78, "rev-vdW-DF2": -0.44, "RPBE": 0.35}, {"member": "Zn(CH₃)₂(g) → ZnCH₃* + CH₃*", "note": "Its own record lists a doubt.", "r²SCAN+rVV10": -0.83, "HSE06-D3(BJ)": -0.94, "rev-vdW-DF2": -0.55, "RPBE": 0.32}, {"member": "Zn(C₂H₅)₂(g) → ZnC₂H₅* + C₂H₅*", "note": "Its own record lists a doubt.", "r²SCAN+rVV10": -1.0, "HSE06-D3(BJ)": -1.14, "rev-vdW-DF2": -0.64, "RPBE": 0.51}], "agreement": {"margin": 0.03, "all methods but RPBE": {"on_each_member's_sign": {"agree": 20, "disagree": 0}, "on_each_pair's_order": {"agree": 161, "disagree": 6, "too_close_to_tell": 23}}, "all methods": {"on_each_member's_sign": {"agree": 6, "disagree": 11, "too_close_to_tell": 3}, "on_each_pair's_order": {"agree": 90, "disagree": 73, "too_close_to_tell": 27}}, "HSE06-D3(BJ) against r²SCAN+rVV10": {"on_each_member's_sign": {"agree": 20, "disagree": 0}, "on_each_pair's_order": {"agree": 169, "disagree": 1, "too_close_to_tell": 20}, "mean_difference": -0.133, "mean_absolute_difference_as_percent_of_the_mean_size": 17.5, "mean_absolute_difference_in_changes_between_members_as_percent_of_their_mean_size": 23.3}, "rev-vdW-DF2 against r²SCAN+rVV10": {"on_each_member's_sign": {"agree": 20, "disagree": 0}, "on_each_pair's_order": {"agree": 168, "disagree": 3, "too_close_to_tell": 19}, "mean_difference": 0.18, "mean_absolute_difference_as_percent_of_the_mean_size": 22.7, "mean_absolute_difference_in_changes_between_members_as_percent_of_their_mean_size": 25.5}, "RPBE against r²SCAN+rVV10": {"on_each_member's_sign": {"agree": 6, "disagree": 11, "too_close_to_tell": 3}, "on_each_pair's_order": {"agree": 100, "disagree": 67, "too_close_to_tell": 23}, "mean_difference": 0.84, "mean_absolute_difference_as_percent_of_the_mean_size": 105.7, "mean_absolute_difference_in_changes_between_members_as_percent_of_their_mean_size": 97.0}}}, {"quantity": "the reaction energy, in eV", "methods_and_checks": ["Plane-wave PAW DFT on slabs in the DFT code, with no zero-point terms. A learned potential proposed the structures, r²SCAN+rVV10 converged them, and any other method is a single point on those. This sort of step missed our check against measurements. Against 3 measured activation energies of hydrides' and HCl's sticking on Si(001) and Ge(001), with zero-point terms added and the lowest of our mechanisms for each, r²SCAN+rVV10 was off by 0.33 eV on average (98% of their mean size), and too low in each. On the same structures the error was 0.26 eV (77%) in HSE06-D3(BJ), 0.21 eV (62%) in rev-vdW-DF2, 0.19 eV (57%) in RPBE. An apparent activation energy of sticking is only a rough measure of the saddle's energy from the gas. RPBE has no dispersion term, so can put a state that dispersion binds, as it does a large adsorbed molecule, far too high. The methods' agreement is therefore also counted without it."], "members": [{"member": "Al(CH₃)₃(g) → Al(CH₃)₂* + CH₃*", "note": "Its own record lists a doubt. ", "r²SCAN+rVV10": -1.37, "HSE06-D3(BJ)": -1.62, "rev-vdW-DF2": -1.09, "RPBE": -0.42}, {"member": "AsH₂C(CH₃)₃(g) → AsHC(CH₃)₃* + H*", "note": "Its own record lists a doubt. ", "r²SCAN+rVV10": -0.98, "HSE06-D3(BJ)": -1.26, "rev-vdW-DF2": -0.79, "RPBE": 0.07}, {"member": "AsH₃(g) → AsH₂* + H*", "note": "Its own record lists a doubt. Its barrier is out of a deeper well, in which a bond has already changed. ", "r²SCAN+rVV10": -0.71, "HSE06-D3(BJ)": -0.92, "rev-vdW-DF2": -0.54, "RPBE": -0.04}, {"member": "CBr₄(g) → CBr₃* + Br*", "note": "Its value was withheld."}, {"member": "CCl₄(g) → CCl₃* + Cl*", "r²SCAN+rVV10": -1.19, "HSE06-D3(BJ)": -1.35, "rev-vdW-DF2": -1.07, "RPBE": -0.16}, {"member": "Ga(CH₃)₃(g) → Ga(CH₃)₂* + CH₃*", "r²SCAN+rVV10": -1.33, "HSE06-D3(BJ)": -1.52, "rev-vdW-DF2": -1.06, "RPBE": -0.33}, {"member": "Ga(C₂H₅)₃(g) → Ga(C₂H₅)₂* + C₂H₅*", "r²SCAN+rVV10": -1.76, "HSE06-D3(BJ)": -1.99, "RPBE": -0.24}, {"member": "GaCl₃(g) → GaCl₂* + Cl*", "note": "Its own record lists a doubt. ", "r²SCAN+rVV10": -0.67, "HSE06-D3(BJ)": -0.92, "rev-vdW-DF2": -0.58, "RPBE": 0.38}, {"member": "HCl(g) → Cl* + H*", "note": "Its own record lists a doubt. ", "r²SCAN+rVV10": -0.44, "HSE06-D3(BJ)": -0.48, "rev-vdW-DF2": -0.34, "RPBE": 0.08}, {"member": "H₂(g) → H* + H*", "note": "Its own record lists a doubt. ", "r²SCAN+rVV10": -0.27, "HSE06-D3(BJ)": -0.35, "rev-vdW-DF2": -0.09, "RPBE": 0.01}, {"member": "H₂O(g) → OH* + H*", "note": "Its own record lists a doubt. ", "r²SCAN+rVV10": 0.24, "HSE06-D3(BJ)": 0.32, "rev-vdW-DF2": 0.34, "RPBE": 0.7}, {"member": "H₂S(g) → SH* + H*", "note": "Its own record lists a doubt. Its barrier is out of a deeper well, in which a bond has already changed. ", "r²SCAN+rVV10": -0.46, "HSE06-D3(BJ)": -0.56, "rev-vdW-DF2": -0.33, "RPBE": 0.14}, {"member": "In(CH₃)₃(g) → In(CH₃)₂* + CH₃*", "note": "Its own record lists a doubt.", "r²SCAN+rVV10": -1.64, "HSE06-D3(BJ)": -1.84, "rev-vdW-DF2": -1.33, "RPBE": -0.57}, {"member": "PH₂C(CH₃)₃(g) → PHC(CH₃)₃* + H*", "note": "Its own record lists a doubt. ", "r²SCAN+rVV10": -0.78, "HSE06-D3(BJ)": -1.01, "rev-vdW-DF2": -0.59, "RPBE": 0.25}, {"member": "PH₃(g) → PH₂* + H*", "note": "Its own record lists a doubt. ", "r²SCAN+rVV10": -0.55, "HSE06-D3(BJ)": -0.73, "rev-vdW-DF2": -0.38, "RPBE": 0.1}, {"member": "Sb(CH₃)₃(g) → Sb(CH₃)₂* + CH₃*", "note": "Its own record lists a doubt. ", "r²SCAN+rVV10": -1.01, "HSE06-D3(BJ)": -1.36, "rev-vdW-DF2": -0.78, "RPBE": 0.21}, {"member": "SiH₄(g) → SiH₃* + H*", "note": "Its own record lists a doubt. ", "r²SCAN+rVV10": -0.65, "HSE06-D3(BJ)": -0.84, "rev-vdW-DF2": -0.43, "RPBE": 0.07}, {"member": "Si₂H₆(g) → SiH₃* + SiH₃*", "note": "Its own record lists a doubt. ", "r²SCAN+rVV10": -0.99, "HSE06-D3(BJ)": -1.29, "rev-vdW-DF2": -0.72, "RPBE": 0.15}, {"member": "Zn(CH₃)₂(g) → ZnCH₃* + CH₃*", "note": "Its own record lists a doubt.", "r²SCAN+rVV10": -1.15, "HSE06-D3(BJ)": -1.3, "rev-vdW-DF2": -0.81, "RPBE": -0.18}, {"member": "Zn(C₂H₅)₂(g) → ZnC₂H₅* + C₂H₅*", "note": "Its own record lists a doubt.", "r²SCAN+rVV10": -1.53, "HSE06-D3(BJ)": -1.71, "rev-vdW-DF2": -1.16, "RPBE": -0.23}]}]}